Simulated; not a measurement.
{"formula": "Sr3Sb2O", "space_group": "Cmcm", "property": "band gap", "method": {"name": "HSE06, without phonons or spin–orbit coupling, but for the values that name the coupling", "program": "dft", "known_error": "In our tests HSE06 closed several narrow gaps, of up to 0.3 eV, and an optical one of 0.75 eV. A zero can also be false where the real crystal has a lower symmetry."}, "notes": ["The calculation keeps the crystal's symmetry, so it could miss a gap that needs orbitals or charges to order, or atoms to pair."], "values": {"band_gap_eV": 0.0, "band_gap_with_spin_orbit_eV": 0.0}, "structure": {"cell": {"a": 3.822, "b": 25.279, "c": 7.269}, "sites": [["Sr", "4c", 0, 0.2062, 0.25], ["Sr", "8f", 0, 0.4069, 0.0012], ["Sb", "4c", 0, 0.0021, 0.25], ["Sb", "4c", 0, 0.82, 0.25], ["O", "4c", 0, 0.6487, 0.25]], "relaxed_in": "r²SCAN+rVV10", "starting_structure": "a calculated one from the Alexandria database"}, "ground_state": {"method": "r²SCAN+rVV10", "program": "dft", "energy_above_hull_meV_per_atom": 75, "band_gap_eV": 0.0, "band_gap_with_spin_orbit_eV": 0.0, "magnetic_order": "none"}, "notes_on_the_results": {"notes": ["When HSE06 is made self-consistent with spin–orbit coupling, there is still no gap.", "The remaining notes are on the crystal's structure and ground state.", "Another structure of this formula, one built by analogy with a form of Ba₃Sb₂O, in space group Pbam, lies 31 meV per atom below the crystal."]}, "run_times": {"this_property": ["HSE06 single point with band energies (12 atoms, 80 k-points, bands at 9 k-points): 37 s on 32 vCPUs (AMD EPYC).", "r²SCAN+SOC single point with band energies (12 atoms, 135 k-points, with a search for the band edges over many further k-points): 27 s on 16 vCPUs (AMD EPYC).", "HSE06+SOC single point with band energies (12 atoms, 80 k-points, bands at 3 k-points): 4.5 min on 32 vCPUs (AMD EPYC).", "r²SCAN single point (12 atoms, 36 k-points): 10 s on 4 vCPUs (AMD EPYC).", "r²SCAN single point (12 atoms, 320 k-points): 14 s on 16 vCPUs (AMD EPYC).", "r²SCAN single point with band energies (12 atoms, 120 k-points, bands at 168 k-points): 18 s on 16 vCPUs (AMD EPYC).", "Together these used 3.0 vCPU-hours."]}}